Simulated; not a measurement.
{"property": "migration barrier, by several methods", "host": "ZnO", "host_structure": "wurtzite", "defect": "interstitial Cu", "charge": 1, "unpaired_electrons": 0, "definition": "The highest point of the lowest path that was found on which the guest can travel without end in at least one direction, counted from the defect's lowest form (a form is a relaxed local minimum), at a fixed charge and spin. As for diffusion in equilibrium, the path needn't pass through that form, though a guest that starts there has to get out of it first. The guest may take a host atom's site while that atom stays beside it (within 3.3 Å for the lowest form, unless the path has a lower one, and about 4.7 Å on the way, or 0.3 Å more in the larger cell). It leaves out the energy to form the defect, and any trapping at others. That path is r²SCAN's, for travel within the (0 0 1) plane. A rough first look in r²SCAN tried the charges +2, +1 and 0, and set aside 0, for which it had no lowest form that held its carriers. This one was taken as the lowest of the rest over part of the gap. It needn't be the stable one at a given Fermi level.", "in_every_method": "The structures are r²SCAN's, in fixed supercells on the host's r²SCAN lattice, and the other methods' values are at those. A method shares the doubts of those that it builds on. There is no zero-point, thermal or spin–orbit term, and the two functionals have no added dispersion term. The values are for supercells with no spin polarisation, and a state with opposite moments on two parts of the defect can be lower. A charged cell has a uniform background, and no correction, which would nearly cancel in a barrier.", "check_against_measurements": "The only measured barriers of interstitials in oxides were of H, Li and He in TiO₂, SnO₂ and In₂O₃. The methods agreed far better with each other than with those. The search can miss a lower form or path, which no later method would mend, and a measured barrier can include trapping or be along a harder direction.", "methods": [{"method": "r²SCAN", "program": "dft", "how": "Plane-wave PAW DFT, on the host's r²SCAN lattice, with the supercell fixed and all atoms free. Forms were relaxed from many starts and joined by climbing-image elastic bands, in r²SCAN at 420 eV, in 96 sites with one mean-value k-point. The search then went on from its low forms and hops in 300 sites with one mean-value k-point. In all it took 90 relaxations and 79 bands in r²SCAN. r²SCAN's barrier is from single points on the deciding structures, at 520 eV with 2×2×2 k-points. Those runs were made earlier, and aren't among the times below.", "known_error": "It missed 5 measured barriers in oxides by 0.42 eV on average (at worst 1.16 too low).", "barrier_eV": 0.47}, {"method": "HSE06", "program": "dft", "how": "r²SCAN's value, plus the change from r²SCAN to HSE06 in self-consistent single points, in 96 sites at 520 eV with one mean-value k-point.", "known_error": "It missed 5 measured barriers in oxides by 0.44 eV on average (at worst 1.17 too low).", "barrier_eV": 0.34}, {"method": "RPA+ on r²SCAN's orbitals", "program": "dft", "how": "r²SCAN's value, plus the change from r²SCAN to exact exchange with random-phase correlation and a local short-range correction, evaluated once on r²SCAN's orbitals. That is for the whole cell of 96 sites at 500 eV, without the cores' correlation, at the one k-point (½, ½, 0).", "known_error": "It missed 5 measured barriers in oxides by 0.47 eV on average (at worst 1.16 too low). Another k-point moved its change by up to 0.24 eV in a test with a small gap, and by 0.03 or less in four others.", "barrier_eV": 0.38, "each_run_with_its_scf": ["34.0 minutes on 32 vCPUs, with 30 GiB", "34.0 minutes on 32 vCPUs, with 30 GiB"]}, {"method": "RPA+ on HSE06's orbitals", "program": "dft", "how": "HSE06's value, plus the change from HSE06 to exact exchange with random-phase correlation and a local short-range correction, evaluated once on HSE06's orbitals. That is for the whole cell of 96 sites at 500 eV, without the cores' correlation, at the one k-point (½, ½, 0).", "known_error": "It missed 5 measured barriers in oxides by 0.47 eV on average (at worst 1.16 too low). Other k-points moved its change by up to 0.05 eV in five hops in Si and Ge.", "barrier_eV": 0.33, "each_run_with_its_scf": ["47.4 minutes on 32 vCPUs, with 38 GiB", "45.2 minutes on 32 vCPUs, with 38 GiB"]}, {"method": "CCSD(T) embedded in RPA+", "program": "dft", "how": "The value in RPA+ on HSE06's orbitals, plus the change when coupled cluster with singles, doubles and perturbative triples replaces it for 60 electrons on and around 1 Cu, 4 O and 1 Zn, in the same cell and at the same k-point. It keeps about 8 to 11 virtual natural orbitals for each occupied one, with an MP2 correction for more. The rest of the crystal stays in RPA+.", "known_error": "It missed 5 measured barriers in oxides by 0.46 eV on average (at worst 1.13 too low). A larger region or more virtual orbitals moved it by up to 0.03 eV in five simple closed-shell hops.", "barrier_eV": 0.34, "each_run_with_its_scf_and_rpa": ["85.1 minutes on 32 vCPUs, with 41 GiB", "92.5 minutes on 32 vCPUs, with 42 GiB"]}], "warnings_in_those_runs": {"correlation_precision": "With these settings, the correlated method runs partly below double precision."}, "structures": {"about": "r²SCAN's places in the smaller cell, in Å, of the atoms near the change, at the minimum and then at the saddle, where like atoms are paired by nearness. The saddle needn't lie beside the minimum, so the arrows needn't show a single hop, and an atom's periodic image may be nearer to the guest than the place that is shown. A star marks CCSD(T)'s region.", "unit_cell_ang": [[3.235, 0.0, 0.0], [-1.618, 2.802, 0.0], [0.0, 0.0, 5.211]], "supercell_ang": [[0.0, 0.0, 10.422], [0.0, 11.207, 0.0], [-9.705, -5.603, 0.0]], "atoms": ["Cu* 0.00 0.00 0.00 → -0.75 1.00 0.17", "O* -0.71 -0.41 1.60 → -0.77 -0.44 1.44", "O* 0.83 0.48 -1.57 → 0.84 0.52 -1.55", "O* 0.89 2.35 1.15 → 0.84 2.33 1.10", "Zn* -1.07 -0.62 -1.90 → -0.78 -0.59 -1.54", "O* -2.38 2.34 1.10 → -2.38 2.32 1.10", "Zn 1.05 0.60 2.07 → 0.96 0.45 1.91", "O -2.55 0.54 -1.68 → -2.40 0.52 -1.55", "Zn 0.85 2.40 -0.86 → 0.92 2.44 -0.94", "Zn -2.40 2.33 -0.88 → -2.46 2.43 -0.93", "Zn -2.43 0.52 1.81 → -2.50 0.45 1.90", "Zn 2.50 -0.47 -0.86 → 2.44 -0.43 -0.86", "O 2.48 -0.41 1.14 → 2.48 -0.45 1.11", "Zn -0.76 3.28 1.72 → -0.77 3.32 1.76", "O -0.78 3.27 -1.48 → -0.77 3.29 -1.49", "Zn -0.76 -2.36 1.81 → -0.77 -2.34 1.77", "O -0.80 -2.49 -1.68 → -0.77 -2.46 -1.60"]}, "run_times": ["r²SCAN single point, in the DFT code, 2 runs (97 atoms): 15 s each on 16 vCPUs (AMD EPYC).", "HSE06 single point, in the DFT code, 2 runs (97 atoms): 66 to 79 s each on 16 vCPUs (AMD EPYC).", "RPA+ single point on r²SCAN's orbitals, in the DFT code, 2 runs (97 atoms): 2,041 to 2,043 s each on 32 vCPUs (AMD EPYC).", "RPA+ single point on HSE06's orbitals, in the DFT code, 2 runs (97 atoms): 2,717 to 2,843 s each on 32 vCPUs (AMD EPYC).", "CCSD(T) within RPA+ single point on HSE06's orbitals, in the DFT code, 2 runs (97 atoms): 5,106 to 5,553 s each on 32 vCPUs (AMD EPYC)."]}